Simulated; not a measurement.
{"series": "surface segregation, as the face changes (dopant: Y; its sublattice: cation sites; crystal: AlN; cover: none)", "what_changes": "the face", "about": "These values are gathered from the members' own records, and the series may have further members that aren't given here. A pair of members is compared in the methods that have both. The methods disagree on it if two put it in opposite orders, each by more than any stated margin, and it's otherwise too close to tell if one is within that margin. Signs are counted likewise. A percentage is null where the mean size is within the margin. Agreement between methods doesn't show that they're right.", "quantities": [{"quantity": "the segregation energy from a deep layer to the lowest site in the outermost layer of the atoms that it replaces, with any cover left in place, in eV", "methods_and_checks": ["Plane-wave PAW DFT on slabs in the DFT code, with no zero-point terms. The structures were relaxed with r²SCAN+rVV10, and any other method is a single point on those. This sort of step missed our check against measurements. Against 6 measured segregation enthalpies on Si(001) and Ge(001), r²SCAN+rVV10 was off by 0.29 eV on average (53% of their mean size), and too low in 4. On the same structures the error was 0.30 eV (53%) in HSE06-D3(BJ), 0.26 eV (47%) in rev-vdW-DF2, 0.28 eV (51%) in RPBE. Of 9 differences over 0.3 eV between those cases, r²SCAN+rVV10 had the right sign in 8, and was off by 0.39 eV (72%) on average. The references are all one laboratory's, from growth that may not have reached equilibrium, and no compound was checked. RPBE has no dispersion term, so can put a state that dispersion binds, as it does a large adsorbed molecule, far too high. The methods' agreement is therefore also counted without it. "], "members": [{"member": "(000-1)-2×2 with metal adatoms", "r²SCAN+rVV10": -3.19, "HSE06-D3(BJ)": -3.01, "rev-vdW-DF2": -3.12, "RPBE": -3.33, "ωB97M-V": -3.2}, {"member": "(10-10)", "note": "Its own record lists a doubt.", "r²SCAN+rVV10": -2.38, "HSE06-D3(BJ)": -2.23, "rev-vdW-DF2": -2.28, "RPBE": -2.36, "ωB97M-V": -2.36}], "agreement": {"margin": 0.03, "all methods but RPBE": {"on_each_member's_sign": {"agree": 2, "disagree": 0}, "on_each_pair's_order": {"agree": 1, "disagree": 0}}, "all methods": {"on_each_member's_sign": {"agree": 2, "disagree": 0}, "on_each_pair's_order": {"agree": 1, "disagree": 0}}, "HSE06-D3(BJ) against r²SCAN+rVV10": {"on_each_member's_sign": {"agree": 2, "disagree": 0}, "on_each_pair's_order": {"agree": 1, "disagree": 0}, "mean_difference": 0.165, "mean_absolute_difference_as_percent_of_the_mean_size": 5.9, "mean_absolute_difference_in_changes_between_members_as_percent_of_their_mean_size": 3.7}, "rev-vdW-DF2 against r²SCAN+rVV10": {"on_each_member's_sign": {"agree": 2, "disagree": 0}, "on_each_pair's_order": {"agree": 1, "disagree": 0}, "mean_difference": 0.085, "mean_absolute_difference_as_percent_of_the_mean_size": 3.1, "mean_absolute_difference_in_changes_between_members_as_percent_of_their_mean_size": 3.7}, "ωB97M-V against r²SCAN+rVV10": {"on_each_member's_sign": {"agree": 2, "disagree": 0}, "on_each_pair's_order": {"agree": 1, "disagree": 0}, "mean_difference": 0.005, "mean_absolute_difference_as_percent_of_the_mean_size": 0.5, "mean_absolute_difference_in_changes_between_members_as_percent_of_their_mean_size": 3.7}, "RPBE against r²SCAN+rVV10": {"on_each_member's_sign": {"agree": 2, "disagree": 0}, "on_each_pair's_order": {"agree": 1, "disagree": 0}, "mean_difference": -0.06, "mean_absolute_difference_as_percent_of_the_mean_size": 2.9, "mean_absolute_difference_in_changes_between_members_as_percent_of_their_mean_size": 19.8}}}, {"quantity": "the segregation energy from a deep layer to the lowest site in the second outermost layer of the atoms that it replaces, with any cover left in place, in eV", "methods_and_checks": ["Plane-wave PAW DFT on slabs in the DFT code, with no zero-point terms. The structures were relaxed with r²SCAN+rVV10, and any other method is a single point on those. This sort of step missed our check against measurements. Against 6 measured segregation enthalpies on Si(001) and Ge(001), r²SCAN+rVV10 was off by 0.29 eV on average (53% of their mean size), and too low in 4. On the same structures the error was 0.30 eV (53%) in HSE06-D3(BJ), 0.26 eV (47%) in rev-vdW-DF2, 0.28 eV (51%) in RPBE. Of 9 differences over 0.3 eV between those cases, r²SCAN+rVV10 had the right sign in 8, and was off by 0.39 eV (72%) on average. The references are all one laboratory's, from growth that may not have reached equilibrium, and no compound was checked. RPBE has no dispersion term, so can put a state that dispersion binds, as it does a large adsorbed molecule, far too high. The methods' agreement is therefore also counted without it. "], "members": [{"member": "(000-1)-2×2 with metal adatoms", "r²SCAN+rVV10": -2.5, "HSE06-D3(BJ)": -2.47, "rev-vdW-DF2": -2.32, "RPBE": -2.34, "ωB97M-V": -2.62}, {"member": "(10-10)", "note": "Its own record lists a doubt.", "r²SCAN+rVV10": -0.39, "HSE06-D3(BJ)": -0.33, "rev-vdW-DF2": -0.37, "RPBE": -0.44, "ωB97M-V": -0.38}], "agreement": {"margin": 0.03, "all methods but RPBE": {"on_each_member's_sign": {"agree": 2, "disagree": 0}, "on_each_pair's_order": {"agree": 1, "disagree": 0}}, "all methods": {"on_each_member's_sign": {"agree": 2, "disagree": 0}, "on_each_pair's_order": {"agree": 1, "disagree": 0}}, "HSE06-D3(BJ) against r²SCAN+rVV10": {"on_each_member's_sign": {"agree": 2, "disagree": 0}, "on_each_pair's_order": {"agree": 1, "disagree": 0}, "mean_difference": 0.045, "mean_absolute_difference_as_percent_of_the_mean_size": 3.1, "mean_absolute_difference_in_changes_between_members_as_percent_of_their_mean_size": 1.4}, "rev-vdW-DF2 against r²SCAN+rVV10": {"on_each_member's_sign": {"agree": 2, "disagree": 0}, "on_each_pair's_order": {"agree": 1, "disagree": 0}, "mean_difference": 0.1, "mean_absolute_difference_as_percent_of_the_mean_size": 6.9, "mean_absolute_difference_in_changes_between_members_as_percent_of_their_mean_size": 7.6}, "ωB97M-V against r²SCAN+rVV10": {"on_each_member's_sign": {"agree": 2, "disagree": 0}, "on_each_pair's_order": {"agree": 1, "disagree": 0}, "mean_difference": -0.055, "mean_absolute_difference_as_percent_of_the_mean_size": 4.5, "mean_absolute_difference_in_changes_between_members_as_percent_of_their_mean_size": 6.2}, "RPBE against r²SCAN+rVV10": {"on_each_member's_sign": {"agree": 2, "disagree": 0}, "on_each_pair's_order": {"agree": 1, "disagree": 0}, "mean_difference": 0.055, "mean_absolute_difference_as_percent_of_the_mean_size": 7.3, "mean_absolute_difference_in_changes_between_members_as_percent_of_their_mean_size": 10.0}}}]}